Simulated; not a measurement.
{"step": "COOH* → COH* + O*", "face": "Ni(111)", "about": "Part of a network of reactions for the thermal atomic layer deposition of Ni on itself. The slab was cut from the crystal at rev-vdW-DF2's lattice (a = 3.497 Å), and is 6.1 Å thick, with its lowest 50% of atoms held. It's a magnet in rev-vdW-DF2, with up to 0.7 μB on an atom, and the learned potentials that proposed its structures take no spin. In rev-vdW-DF2's tests of this slab with Cl, CO and an adatom, a finer k-mesh than the energies' moved an energy of adsorption by up to 0.01 eV (0.8%), a wider cell (where the site was the same) by 0.007 eV (0.4%), and more held layers by 0.01 eV (0.6%), where the percentages are of those energies' mean size. r²SCAN+rVV10 makes the clean slab a stronger magnet than rev-vdW-DF2 does (0.81 μB an atom against 0.65), and can stand apart on it: counted from CH₄ and H₂, it puts a C atom 0.48 eV higher, against at most 0.13 on the pure metals without spin.", "method": "Plane-wave PAW DFT in our DFT code. rev-vdW-DF2 made the structures and vibrations, from starts that learned potentials proposed, and r²SCAN+rVV10, optB88-vdW and RPBE are single points on those structures. optB88-vdW is close kin to rev-vdW-DF2, so their agreement shows little, and RPBE has no dispersion, so it binds large fragments too weakly. A star marks what is adsorbed. Each fragment is alone in its cell on a clean face, where a film that grows is crowded and rough. Energies are electronic, with no zero-point energy unless they say so. The slab is Ni64, with its lowest 32 atoms held, in a cell of 0.85 nm² by 22.5 Å, with a dipole correction. Its k-mesh is 2×2 shifted for structures and 3×3 shifted for energies, which are extrapolated from a Gaussian smearing of 0.2 eV. Each energy had a search for lower electronic states. rev-vdW-DF2's also tested for a magnet, and the other methods have spin only where it found one. Wavenumbers are with the slab held still, so by the reduced mass the stretch of a bond to one of its atoms is too low, by up to about half where that atom is much the lighter. Reactants and products are each at their lowest found, and apart, from runs that aren't among those timed here. Atoms count as bonded within 1.22 times the sum of their covalent radii plus 0.1 Å, and hollows of different stacking aren't told apart.", "search": "The learned potential PET-MAD began 18 scans and 40 guesses with the bonds half made, and refined the lowest, which it also tried at 24 other places. Another learned potential climbed from 32 copies of the lowest tops. DFT tried 4 of the lowest paths, and a lower one may exist. Moves between sites and conformers are taken to be faster than the step. One calculator jumped between all these structures, which is the likely cause of any warning on its trajectory's energy.", "known_errors": ["Against 15 barriers of small molecules on Ru, Rh, Ir and NiAl, derived from measurements (three are those of functionals that match molecular beams, one of them RPBE), the mean absolute error was 0.41 eV (46% of the mean size) in rev-vdW-DF2, 0.50 (55%) in r²SCAN+rVV10, 0.35 (39%) in optB88-vdW and 0.16 (18%) in RPBE. On average rev-vdW-DF2 put the 7 from the gas 0.56 eV (77%) too low, the 5 splittings on the surface 0.29 eV (31%) too low and the 3 recombinations 0.28 eV (22%) too high. In rev-vdW-DF2, 29 differences between them of over 0.2 eV (0.87 on average) were 58% off, and 86% had the right sign. So rev-vdW-DF2 missed our pass mark (0.2 eV and 25%, with differences under 50% off and 85% right in sign). RPBE met it. Trends between faces are barely tested. No measured case had a halogen, a precursor or a large ligand, or was on Mo or a silicide.", "A random 162 steps were searched again on PET-MAD alone, about three times as hard and from another seed. In rev-vdW-DF2 its top was over 0.1 eV lower (about 14% of a typical barrier) in 24, and that much higher in 11. Only 10 of the lower ones were converged saddles that lead to the products, and those were at most 0.5 eV lower.", "As a test of the program alone, VASP made r²SCAN+rVV10 single points on the same structures for 1099 steps of smaller fragments without spin. Its barriers differed from our DFT code's by a mean 0.004 eV (0.6% of their mean size), and by at most 0.03."], "outcome": "The top is a saddle that was converged on DFT's forces, with a negative curvature along its mode. DFT relaxations from its two sides gave the structures before and after it. Those could stop at 0.05 eV/Å, so either may be a shelf and no true minimum.", "top_above_the_reactants_eV": {"rev-vdW-DF2": 1.13, "r²SCAN+rVV10": 1.13, "optB88-vdW": 1.18, "RPBE": 1.37, "range": "0.24 eV, 20% of their mean size (0.05 eV without RPBE)"}, "reaction_energy_eV": {"rev-vdW-DF2": -0.28, "r²SCAN+rVV10": -0.15, "optB88-vdW": -0.23, "RPBE": -0.06, "range": "0.22 eV, 122% of their mean size (0.13 eV without RPBE)", "signs": "agree"}, "rates": {"about": "By transition-state theory, at kT/h over the highest in free energy of the top and the two sides, with no tunnelling, diffusion or count of equivalent paths. Where two fragments meet, a constant is per site, and is to be multiplied by both coverages. The adsorbate's atoms vibrate harmonically on a rigid slab, with imaginary modes and those under 50 cm⁻¹ raised to that, which understates the entropy of what is loosely bound.", "°C": [200, 300, 400], "forward": {"rev-vdW-DF2_zero_point_change_to_the_top_eV": -0.09, "rev-vdW-DF2_prefactor_over_the_top_at_300_°C_per_s": "2.7e+12", "log10_rate_constant_per_s": {"rev-vdW-DF2": [1.2, 3.2, 4.6], "r²SCAN+rVV10": [1.2, 3.2, 4.6], "optB88-vdW": [0.7, 2.8, 4.3], "RPBE": [-1.3, 1.1, 2.9], "range": [2.5, 2.1, 1.7], "range_without_RPBE": [0.5, 0.4, 0.3]}}, "backward": {"rev-vdW-DF2_zero_point_change_to_the_top_eV": -0.02, "rev-vdW-DF2_prefactor_over_the_top_at_300_°C_per_s": "5.3e+12", "log10_rate_constant_per_s": {"rev-vdW-DF2": [-2.1, 0.5, 2.3], "r²SCAN+rVV10": [-0.7, 1.6, 3.3], "optB88-vdW": [-2.2, 0.5, 2.3], "RPBE": [-2.4, 0.3, 2.2], "range": [1.7, 1.3, 1.1], "range_without_RPBE": [1.5, 1.1, 1.0]}}}, "in_rev-vdW-DF2": {"apart": {"COOH*": "O to 1 Ni; C to 1 Ni", "COH*": "C to 3 Ni", "O*": "O to 3 Ni"}, "along_the_path": {"before": {"eV_against_the_top_on_the_structures_mesh": -1.02, "parting_O1–C2_Å": 1.28, "bonded": "O to 1 Ni; C to 2 Ni"}, "top": {"eV_against_the_top_on_the_structures_mesh": 0.0, "parting_O1–C2_Å": 1.79, "bonded": "O to 3 Ni; C to 2 Ni"}, "after": {"eV_against_the_top_on_the_structures_mesh": -1.31, "parting_O1–C2_Å": 2.73, "bonded": "O to 3 Ni; C to 3 Ni"}}, "at_the_top": {"bonds_to_the_slab_Å": {"O1–Ni(s)": [1.89, 1.98, 1.98], "C2–Ni(s)": [1.81, 1.87]}, "own_bonds_Å": {"C2–O3": 1.31, "O3–H4": 0.98}, "bader_charge_e": -0.82, "bader_charges_e": {"O1": -0.87, "C2": 0.55, "O3": -1.09, "H4": 0.6}, "work_function_eV": {"clean": 5.33, "with_it": 4.83}, "d_band_centre_of_the_bonded_atoms_when_clean_eV": -1.46, "moment_of_the_cell_μB": {"clean": 41.45, "with_it": 40.43}, "largest_move_of_a_slab_atom_Å": 0.14, "wavenumbers_cm-1": "506i 93 178 281 304 358 401 465 523 1138 1315 3488", "structure_Å": "O1 0.00 0.00 1.31; C2 1.10 -1.41 1.40; O3 1.15 -1.65 2.69; H4 0.36 -1.24 3.13; Ni(s) -1.38 0.72 0.09; Ni(s) -0.20 -1.53 0.06; Ni(s) 1.16 0.79 0.05; Ni(s) 2.35 -1.41 0.09"}}, "run_times": ["a search for a fragment's poses with the learned potential PET-MAD (68 atoms): 406 s on 16 vCPUs (AMD EPYC).", "a search for a step's saddles with the learned potential PET-MAD (68 atoms): 821 s on 16 vCPUs (Intel Xeon).", "rev-vdW-DF2 search for a saddle and its ends in our DFT code, with the learned potential PET-MAD choosing the steps, 2 runs (68 atoms): 1,521 to 1,825 s each on 16 vCPUs (Intel Xeon).", "rev-vdW-DF2 relaxation of a slab in our DFT code (64 atoms): 78 s on 16 vCPUs (AMD EPYC).", "rev-vdW-DF2 single point on a slab in our DFT code, with a search for lower electronic states, 3 runs (64 to 68 atoms): 128 to 168 s each on 16 vCPUs (AMD EPYC, Intel Xeon).", "r²SCAN+rVV10 single point on a slab in our DFT code, with a search for lower electronic states, 2 runs (64 to 68 atoms): 550 to 1,603 s each on 16 vCPUs (Intel Xeon).", "optB88-vdW single point on a slab in our DFT code, with a search for lower electronic states, 2 runs (64 to 68 atoms): 158 to 309 s each on 16 vCPUs (AMD EPYC, Intel Xeon).", "RPBE single point on a slab in our DFT code, with a search for lower electronic states, 2 runs (64 to 68 atoms): 235 to 316 s each on 16 vCPUs (AMD EPYC, Intel Xeon).", "searches for saddles and their ends with a learned potential, and not DFT (68 atoms): 12 s on one shared H100.", "rev-vdW-DF2 force constants of an adsorbate by finite differences in our DFT code (68 atoms): 386 s on 16 vCPUs (AMD EPYC)."]}